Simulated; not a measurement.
{"title": "Selective deposition: binding and first reactions of Mo(NMe₂)₄ [tetrakis(dimethylamido)molybdenum] on methylated amorphous SiO₂ (a model of SiOCH), with 2.8 Si–CH₃ and 1.4 OH per nm²", "notation": "A star marks what is bound to the surface. NMe₂ is dimethylamido.", "series": [{"series": "Selective deposition: Mo(NMe₂)₄ [tetrakis(dimethylamido)molybdenum] on each surface", "what_changes": "the surface"}, {"series": "Selective deposition: each precursor on methylated amorphous SiO₂ (a model of SiOCH), with 2.8 Si–CH₃ and 1.4 OH per nm²", "what_changes": "the precursor"}], "method": {"slab": "The slab was cut from a glass that the learned potential PET-MAD-S 1.6 quenched from the melt, and that r²SCAN+rVV10 relaxed to zero stress. Its lower part is held, and the cut bonds there are capped with H or OH. That potential chose which silanols to condense, and CH₃ then took the place of four of the six OH that were left. One OH lies in the open, and the other is sheltered, on a Si that also bears a CH₃. r²SCAN+rVV10 relaxed that, and found none of a learned potential's annealed forms lower. For this record DFT relaxed all but the 34 held atoms of the slab's 109 (Si₂₉C₄H₂₀O₅₆), in a periodic cell of 12.05 by 12.04 Å at 91° (1.45 nm²) that is 32.5 Å high.", "dft": "Plane-wave PAW DFT, with a cutoff of 540 eV (around which the plane waves fade out), the Γ point alone, Gaussian smearing of 0.01 eV and a dipole correction. Each gas is one molecule in a box, at the same cutoff. Structures were converged on r²SCAN+rVV10's own forces, to 0.03 eV/Å unless a doubt says otherwise, by our optimiser, in which a learned potential only chooses the next point. Each energy is then a single point with a search for lower electronic states, magnetic ones included. The values in HSE06-D3(BJ), optB88-vdW, rev-vdW-DF2 and ωB97M-V are such single points on r²SCAN+rVV10's structures, and not those methods' own minima or saddles.", "search_for_poses": "Poses of the whole molecule were proposed by the learned potential PET-MAD-S 1.6.0 and another learned potential, from 240 starts and by brief heating. DFT relaxed 7 of the lowest. The bound state is the lowest that stayed whole, of those and of the reactions' own starts, and a lower one may exist.", "search_for_reactions": "The sorts of reaction were chosen by rule, from the molecule's groups and the face's sites. Each was searched with the potential PET-MAD (PET-MAD-S 1.6, learned from r²SCAN without spin), with D3(BJ) added, from many docked starts at a few sites of each kind and from the lowest poses, by climbing from half-made bonds and by driving them. A second search with a learned potential proposed further paths. DFT followed the likeliest paths of the likeliest sorts, going by their tops and by how firmly their products are held. A product is its own path's, and a lower one may lie at another site. A saddle has a negative curvature in DFT, and was followed down on both sides. No barrier was searched for between the gas, the bound state and a path's own start. A lower path, or another reaction altogether, may exist.", "warnings": "The optimiser's points go through the program's interface for dynamics, which can warn of a trajectory's energy whenever the search jumps to an unrelated structure. A real change of electronic state at a given structure shows against its single point, and is then listed as a doubt.", "states": "All of these are r²SCAN+rVV10's, unless a key names another method. An atom's number is its place in the cell, and a bonded neighbour is any atom within about 1.3 times the sum of the covalent radii, which at a saddle can be a mere contact. Energies count from the surface before the step, with any arriving gas far away. An imaginary wavenumber is from DFT's curvature along a direction that the optimiser's model gave, so its size is a lower limit. Atoms' moments are Hirshfeld's. A slab's gap and edges are those of the whole thin slab at its k-points, surface states and underside included, so they aren't the material's own. Where a molecule has no bound empty level, its LUMO is a state of its box. The dipole is the whole cell's, and is positive where its positive end is on top. Lists of vibrations hold the other atoms still, and so can give a smaller imaginary one. Positions are those of the molecule and the atoms that hold it, with the vacuum along +z."}, "known_errors": ["This method's transition states missed our check against measurements: r²SCAN+rVV10 put 18 of 19, mostly of small molecules on silicon and metals, lower against the gas than experiments do, and was off by 0.38 eV on average (76% of their mean size, or 3.7 decades in a rate at 250 °C), and rev-vdW-DF2 by 0.30 eV (59%). A second check judged r²SCAN+rVV10's mean errors by pass marks that we fixed beforehand. Its measurements are mostly of small molecules, and its desorptions mostly of weakly bound ones, near 200 K. The 55 free-energy barriers to desorption from metals were 22% off, mostly too high, which passes, but is no better than guessing one value for all (rev-vdW-DF2 was 30% off, mostly too low, and misses). Without Au and Ag r²SCAN+rVV10's error is 32%, which would miss. The 31 on bare oxides and graphite were 18% off, which passes (rev-vdW-DF2 was 29% off, and misses). The 20 prefactors of desorption were 1.5 decades off, mostly too high, which only just passes, but is no better than guessing one value for all. The 16 free-energy barriers to a first reaction on metals were 26% off, mostly too low, which misses (rev-vdW-DF2 was 26% off, mostly too low, and misses). The 14 free-energy barriers to a layer's decomposition on metals were 51% off, mostly too high, which misses, and is no better than guessing one value for all (rev-vdW-DF2 was 50% off, and misses). The worst was four times too high, in a perfect layer that left its fragments no free site, and 3 more layers gave no value. The 10 chances that a precursor reacts at a collision were 4.2 decades off, too high in 8, which misses, and is no better than guessing one value for all (rev-vdW-DF2 was 4.0 decades off, too high in 8, and misses). About half of those references are our estimates from the dose that saturates a face, whereas the calculation is for its best site. The 12 chances that H₂ or CH₄ reacts at a collision with a metal were 1.6 decades off, too high in 12, which passes (rev-vdW-DF2 was 1.0 decades off, too high in 10, and passes). The 43 full layers' densities were 27% off, which misses. On metals the outcome was right for 42 of 43 molecules that react on heating, and 18 of 27 that leave whole, which misses. Another 5 of its slowest cases hadn't ended. No rate was checked for a precursor of Mo, Ru or Hf, on a native oxide, or for any precursor on a layer.", "In r²SCAN+rVV10, 39 bound states moved by 0.02 eV on average (1% of the binding), and by 0.2 eV at most. The tops of 34 fastest reactions moved by 0.11 eV (11% of the barrier): four were lower by 0.1 to 0.5 eV, and three were higher, the worst by 0.8 and 1.2 eV. Once a slower reaction's top fell by 0.5 eV, which made it the fastest. Both searches share their potentials and their rules for sites, so they can miss the same path.", "Outside the rates, energies are electronic ones, extrapolated to no smearing, with no zero-point, thermal or entropy terms and no spin–orbit coupling. They hold for this slab and coverage, and the slab's size wasn't varied for this case.", "The face is one ideal slab, without steps, defects or impurities other than any that its description names, and it carries one such molecule in each cell.", "These are calculated steps on ideal slabs, and no forecast of whether or where a film grows, even where the methods agree. A rule that we built on such steps called 22 of 50 published cases of selective deposition rightly (44%), where always saying “no selectivity” gets 25.", "The SiOCH slab may not be in its lowest form. "], "doubts": ["This is one patch of 1.5 nm² of one glass, whose sites differ from each other and from other patches'. It has strained small rings, and hollows about 5 Å deep. Its methyls are all on top, where a real low-k film also has them inside, and often pores."], "binding": {"value": {"quantity": "adsorption energy, which is negative where it binds. With its sign turned it's the barrier to desorption, if none lies in the way of adsorption", "eV": {"r²SCAN+rVV10": -0.93, "HSE06-D3(BJ)": -1.02, "optB88-vdW": -1.14, "rev-vdW-DF2": -0.85, "ωB97M-V": -0.92}, "agreement": "The slab's 5 methods with dispersion agree on the sign, and span 0.29 eV, or 31% of r²SCAN+rVV10's value."}, "relaxed_poses_above_the_lowest_in_r²SCAN+rVV10_eV": "0.00, 0.00, 0.07, 0.14, 0.26, 0.33, 0.63. These are the relaxations' own energies, before any search for a lower magnetic state.", "held_by": "1 hydrogen bond between its N and the face's H", "shortest_distances_Å": {"its N to the face's H": 1.6}, "states": {"the surface alone": {"bonded_neighbours_Å": {"H107": "O106 0.96"}, "bader_charges_e": {"H107": 0.61}, "gap_eV": {"r²SCAN+rVV10": 6.29, "HSE06-D3(BJ)": 7.33}, "band_edges_from_the_vacuum_eV": {"r²SCAN+rVV10": {"highest_filled": -7.73, "lowest_empty": -1.43}, "HSE06-D3(BJ)": {"highest_filled": -8.57, "lowest_empty": -1.24}}, "dipole_e_Å": -0.13}, "the free molecule": {"bonded_neighbours_Å": {"Mo110": "N112 1.94, N139 1.94, N130 1.94, N121 1.94", "N121": "C122 1.45, C120 1.45, Mo110 1.94"}, "bader_charges_e": {"Mo110": 1.87, "N121": -1.13}, "homo_lumo_gap_eV": {"r²SCAN+rVV10": 1.8, "HSE06-D3(BJ)": 2.91}}, "the bound molecule": {"bonded_neighbours_Å": {"H107": "O106 1.02", "Mo110": "N112 1.92, N139 1.93, N130 1.93, N121 2.00", "N121": "C122 1.46, C120 1.46, Mo110 2.00"}, "bader_charges_e": {"H107": 0.63, "Mo110": 1.86, "N121": -1.16, "sum over the atoms from the gas": 0.1}, "gap_eV": {"r²SCAN+rVV10": 1.7, "HSE06-D3(BJ)": 2.83}, "dipole_e_Å": 0.28}}, "vibrations": {"method": "r²SCAN+rVV10, harmonic, with imaginary wavenumbers written as negative", "moving_atoms": "C8H25MoN4", "zero_point_energy_less_the_reactants_eV": 0.03, "wavenumbers_per_cm": [3090, 3087, 3087, 3085, 3084, 3082, 3078, 3065, 3019, 3016, 3007, 2996, 2993, 2989, 2987, 2980, 2963, 2951, 2946, 2944, 2942, 2939, 2936, 2935, 2463, 1504, 1502, 1497, 1495, 1487, 1484, 1483, 1481, 1481, 1478, 1477, 1476, 1468, 1467, 1465, 1458, 1447, 1443, 1442, 1439, 1419, 1418, 1417, 1413, 1265, 1260, 1255, 1250, 1185, 1180, 1166, 1164, 1151, 1141, 1137, 1126, 1126, 1100, 1088, 1086, 1082, 1050, 1048, 1046, 1041, 998, 954, 946, 936, 925, 585, 572, 564, 536, 408, 377, 352, 344, 341, 296, 289, 269, 268, 256, 253, 235, 226, 221, 216, 215, 208, 195, 175, 161, 128, 104, 101, 97, 92, 90, 84, 78, 62, 57, 51, 39, 27, 20, 7]}, "positions_Å": "O106 11.23 1.05 15.81; H107 11.42 0.44 16.61; Mo110 13.35 0.25 18.67; C111 13.45 -1.29 21.24; N112 13.96 -1.09 19.90; C113 14.84 -2.17 19.47; H114 14.27 -1.31 21.97; H115 12.91 -2.25 21.33; H116 12.77 -0.48 21.51; H117 15.16 -2.02 18.44; H118 14.33 -3.15 19.54; H119 15.73 -2.23 20.11; C120 10.45 -0.53 18.60; N121 11.70 -0.53 17.85; C122 11.87 -1.77 17.11; H123 10.35 0.39 19.17; H124 10.39 -1.38 19.29; H125 9.59 -0.60 17.92; H126 11.07 -1.91 16.37; H127 12.82 -1.75 16.57; H128 11.86 -2.65 17.77; C129 16.18 0.81 17.97; N130 14.81 0.71 17.48; C131 14.64 1.45 16.23; H132 16.48 1.86 18.10; H133 16.28 0.30 18.93; H134 16.87 0.36 17.26; H135 14.89 2.51 16.36; H136 13.61 1.37 15.88; H137 15.31 1.05 15.46; C138 12.06 2.88 18.97; N139 12.88 1.87 19.61; C140 13.58 2.41 20.76; H141 11.62 2.50 18.04; H142 12.64 3.78 18.72; H143 11.23 3.20 19.62; H144 14.23 1.64 21.20; H145 12.88 2.75 21.53; H146 14.21 3.27 20.49"}, "reactions": [{"sort": "exchange of its NMe₂ with the face's O–H", "equation": "O–H* + Mo(NMe₂)₄ → O–Mo(NMe₂)₃* + HNMe₂", "reacting_bonds": {"where_the_path's_search_began": "at an OH bonded to one Si, with that group's own hydrogen", "bonds_to_form": ["H107–N121", "Mo110–O106"], "bonds_to_break": ["O106–H107"], "bonds_free_to_break_or_stay": ["Mo110–N121"]}, "outcome": "One saddle was found on the path. The product has a lower form, which a learned potential found and DFT relaxed, and the way to it wasn't calculated. DFT relaxed another start at this site to a minimum with the by-product still adsorbed, and that gives the products on the surface. No way to it was joined.", "doubts": ["Some of these results are doubtful; see the notes after them."], "values": [{"quantity": "barrier, from the bound molecule to the highest saddle", "eV": {"r²SCAN+rVV10": 0.1, "HSE06-D3(BJ)": 0.14, "optB88-vdW": 0.1, "rev-vdW-DF2": 0.12, "ωB97M-V": 0.12}, "agreement": "The slab's 5 methods with dispersion span 0.04 eV, about a value near zero."}, {"quantity": "energy of the highest saddle, from the reactants apart", "eV": {"r²SCAN+rVV10": -0.83, "HSE06-D3(BJ)": -0.89, "optB88-vdW": -1.05, "rev-vdW-DF2": -0.73, "ωB97M-V": -0.8}, "agreement": "The slab's 5 methods with dispersion agree on the sign, and span 0.32 eV, or 39% of r²SCAN+rVV10's value."}, {"quantity": "reaction energy with all the products on the surface, from the reactants apart", "eV": {"r²SCAN+rVV10": -1.56, "HSE06-D3(BJ)": -1.52, "optB88-vdW": -1.52, "rev-vdW-DF2": -1.1, "ωB97M-V": -1.57}, "agreement": "The slab's 5 methods with dispersion agree on the sign, and span 0.47 eV, or 30% of r²SCAN+rVV10's value."}, {"quantity": "reaction energy with the by-product in the gas, from the reactants apart", "eV": {"r²SCAN+rVV10": -0.72, "HSE06-D3(BJ)": -0.92, "optB88-vdW": -0.91, "rev-vdW-DF2": -0.67, "ωB97M-V": -0.84}, "agreement": "The slab's 5 methods with dispersion agree on the sign, and span 0.25 eV, or 35% of r²SCAN+rVV10's value."}, {"quantity": "the same, with the product in its settled form", "eV": {"r²SCAN+rVV10": -0.83, "HSE06-D3(BJ)": -0.99, "optB88-vdW": -1.0, "rev-vdW-DF2": -0.76, "ωB97M-V": -0.94}, "agreement": "The slab's 5 methods with dispersion agree on the sign, and span 0.24 eV, or 29% of r²SCAN+rVV10's value."}, {"quantity": "desorption energy of the by-product, which includes the surface's relaxation afterwards, with no barrier searched for", "eV": {"r²SCAN+rVV10": 0.84, "HSE06-D3(BJ)": 0.6, "optB88-vdW": 0.61, "rev-vdW-DF2": 0.43, "ωB97M-V": 0.73}, "agreement": "The slab's 5 methods with dispersion agree on the sign, and span 0.41 eV, or 49% of r²SCAN+rVV10's value."}], "states": [{"state": "the path's start", "is": "a minimum", "energy_eV": -0.87, "lengths_Å": {"H107–N121": 1.61, "Mo110–O106": 3.26, "O106–H107": 1.02, "Mo110–N121": 1.99}, "bonded_neighbours_Å": {"O106": "H107 1.02, Si71 1.59", "H107": "O106 1.02", "Mo110": "N112 1.92, N130 1.94, N139 1.95, N121 1.99", "N121": "C122 1.46, C120 1.46, Mo110 1.99"}, "bader_charges_e": {"O106": -1.53, "H107": 0.63, "Mo110": 1.87, "N121": -1.16, "sum over the atoms from the gas": 0.1}, "gap_eV": {"r²SCAN+rVV10": 1.64, "HSE06-D3(BJ)": 2.84}, "dipole_e_Å": 0.28}, {"state": "the saddle", "is": "a saddle", "energy_eV": -0.83, "lengths_Å": {"H107–N121": 1.3, "Mo110–O106": 2.97, "O106–H107": 1.18, "Mo110–N121": 2.05}, "angles_deg": {"O106–H107–N121": 165, "Mo110–N121–H107": 89, "H107–O106–Mo110": 51, "N121–Mo110–O106": 55}, "imaginary_wavenumber_per_cm": 502, "bonded_neighbours_Å": {"O106": "H107 1.18, Si71 1.58", "H107": "O106 1.18, N121 1.30", "Mo110": "N112 1.91, N130 1.94, N139 1.94, N121 2.05", "N121": "H107 1.30, C120 1.46, C122 1.46, Mo110 2.05"}, "bader_charges_e": {"O106": -1.54, "H107": 0.59, "Mo110": 1.87, "N121": -1.17}, "gap_eV": {"r²SCAN+rVV10": 1.54, "HSE06-D3(BJ)": 2.82}, "dipole_e_Å": 0.53}, {"state": "the path's end", "is": "a minimum", "energy_eV": -1.35, "lengths_Å": {"H107–N121": 1.02, "Mo110–O106": 2.17, "O106–H107": 2.27, "Mo110–N121": 2.25}, "bonded_neighbours_Å": {"O106": "Si71 1.56, Mo110 2.17", "H107": "N121 1.02", "Mo110": "N130 1.94, N112 1.94, N139 1.94, N121 2.25, O106 2.17", "N121": "H107 1.02, C122 1.47, C120 1.47, Mo110 2.25"}, "bader_charges_e": {"O106": -1.57, "H107": 0.41, "Mo110": 1.97, "N121": -1.09}, "gap_eV": {"r²SCAN+rVV10": 1.45, "HSE06-D3(BJ)": 2.69}, "dipole_e_Å": 0.38}, {"state": "the surface after the step", "is": "a minimum", "lengths_Å": {"Mo110–O106": 1.94}, "bonded_neighbours_Å": {"O106": "Si71 1.58, Mo110 1.94", "Mo110": "N112 1.90, N130 1.92, N139 1.95, O106 1.94"}, "bader_charges_e": {"O106": -1.5, "Mo110": 1.93}, "gap_eV": {"r²SCAN+rVV10": 1.56, "HSE06-D3(BJ)": 2.81}, "band_edges_from_the_vacuum_eV": {"r²SCAN+rVV10": {"highest_filled": -2.81, "lowest_empty": -1.25}, "HSE06-D3(BJ)": {"highest_filled": -3.73, "lowest_empty": -0.92}}, "dipole_e_Å": 0.17}, {"state": "the leaving gas", "is": "a molecule of C₂H₇N", "lengths_Å": {"H107–N121": 1.01}, "bonded_neighbours_Å": {"H107": "N121 1.01", "N121": "H107 1.01, C120 1.45, C122 1.45"}, "bader_charges_e": {"H107": 0.34, "N121": -1.03}, "homo_lumo_gap_eV": {"r²SCAN+rVV10": 5.15, "HSE06-D3(BJ)": 5.61}}, {"state": "the settled product", "bonded_neighbours_Å": {"O106": "Si71 1.59, Mo110 1.94", "Mo110": "N130 1.91, N112 1.92, N139 1.94, O106 1.94"}, "bader_charges_e": {"O106": -1.5, "Mo110": 1.93}, "gap_eV": {"r²SCAN+rVV10": 1.55, "HSE06-D3(BJ)": 2.82}, "dipole_e_Å": 0.2}, {"state": "the products together on the surface", "bonded_neighbours_Å": {"O106": "Si71 1.56, Mo110 2.11", "H107": "N121 1.02", "Mo110": "N130 1.94, N139 1.95, N112 2.07, N121 2.26, O106 2.11", "N121": "H107 1.02, C122 1.47, C120 1.48, Mo110 2.26"}, "bader_charges_e": {"O106": -1.56, "H107": 0.39, "Mo110": 2.01, "N121": -1.08}, "moments_muB": {"cell": 2.0, "Mo110": 1.57, "N112": 0.16}, "gap_eV": {"r²SCAN+rVV10": 1.4, "HSE06-D3(BJ)": 2.58}, "dipole_e_Å": 0.09}], "vibrations_at_its_top": {"method": "r²SCAN+rVV10, harmonic, with imaginary wavenumbers written as negative", "moving_atoms": "C8H25MoN4", "zero_point_energy_less_the_reactants_eV": -0.03, "wavenumbers_per_cm": [3120, 3109, 3104, 3102, 3096, 3095, 3081, 3072, 3042, 3026, 3010, 3004, 2996, 2994, 2985, 2979, 2978, 2970, 2962, 2957, 2950, 2945, 2941, 2935, 1505, 1500, 1497, 1496, 1493, 1487, 1485, 1483, 1480, 1479, 1477, 1475, 1471, 1469, 1465, 1458, 1455, 1451, 1442, 1440, 1437, 1420, 1417, 1416, 1413, 1389, 1266, 1261, 1257, 1252, 1178, 1168, 1155, 1148, 1141, 1138, 1131, 1129, 1090, 1087, 1081, 1079, 1048, 1048, 1046, 1038, 961, 948, 943, 932, 616, 583, 573, 558, 491, 375, 363, 350, 343, 309, 306, 297, 288, 269, 247, 246, 235, 229, 225, 219, 211, 210, 201, 194, 147, 129, 121, 115, 106, 99, 96, 92, 80, 79, 53, 44, 41, 26, 17, -436]}, "positions_Å": {"the saddle": "Si71 10.33 0.72 14.56; O106 11.19 0.90 15.87; H107 11.54 0.19 16.74; Mo110 12.89 1.52 18.22; C111 13.39 1.09 21.15; N112 13.91 1.11 19.79; C113 15.27 0.60 19.72; H114 13.98 1.75 21.80; H115 13.43 0.09 21.58; H116 12.35 1.44 21.16; H117 15.61 0.56 18.69; H118 15.33 -0.42 20.14; H119 15.95 1.24 20.30; C120 11.01 -0.79 18.70; N121 12.06 -0.31 17.81; C122 13.01 -1.37 17.48; H123 10.29 0.01 18.89; H124 11.41 -1.14 19.66; H125 10.47 -1.63 18.24; H126 12.50 -2.21 16.99; H127 13.77 -0.99 16.80; H128 13.51 -1.76 18.38; C129 15.22 3.10 17.38; N130 14.15 2.23 16.93; C131 14.11 2.16 15.47; H132 15.14 4.10 16.93; H133 15.21 3.20 18.46; H134 16.20 2.69 17.08; H135 14.01 3.16 15.02; H136 13.27 1.55 15.15; H137 15.04 1.72 15.10; C138 11.78 3.83 19.75; N139 11.52 2.78 18.78; C140 10.20 2.93 18.19; H141 11.06 3.78 20.58; H142 11.70 4.83 19.30; H143 12.79 3.72 20.17; H144 10.06 2.22 17.38; H145 10.04 3.94 17.79; H146 9.42 2.77 18.95", "the surface after the step": "Si71 10.35 0.65 14.52; O106 11.27 0.75 15.81; Mo110 12.31 0.82 17.44; C111 11.04 -1.34 19.02; N112 12.19 -0.92 18.22; C113 13.05 -2.05 17.92; H114 11.38 -1.80 19.96; H115 10.45 -2.09 18.48; H116 10.41 -0.49 19.25; H117 13.85 -1.75 17.25; H118 12.49 -2.86 17.44; H119 13.50 -2.45 18.84; C129 15.38 0.72 17.58; N130 14.13 1.25 17.05; C131 14.34 2.45 16.27; H132 15.89 1.47 18.20; H133 15.19 -0.16 18.19; H134 16.06 0.44 16.76; H135 14.81 3.26 16.85; H136 13.38 2.82 15.88; H137 14.98 2.24 15.40; C138 12.14 1.53 20.38; N139 11.76 1.85 19.01; C140 11.21 3.18 18.91; H141 11.26 1.59 21.04; H142 12.88 2.24 20.76; H143 12.56 0.53 20.44; H144 10.89 3.39 17.89; H145 11.93 3.96 19.22; H146 10.33 3.28 19.56"}, "notes_on_the_results": {"doubts": ["The total spin changes on its way, and that crossing wasn't calculated.", "The single point of the path's end, whose energy is the one used, lies 0.07 eV below the run that made its structure, so the two are probably in different electronic states."]}}], "rates": {"about": "Rates are by transition-state theory, from each named method's energies on r²SCAN+rVV10's structures, with a value for each temperature. The spread is the range of the methods' logarithms. rev-vdW-DF2 and optB88-vdW are close kin, so their agreement shows little. Gases are ideal, with their translation, rigid rotation, symmetry number and spin. Calculated vibrations are r²SCAN+rVV10's harmonic ones, of the whole molecule and of the surface's light atoms that it engages. A small imaginary one counts as real, and any under 50 cm⁻¹ is raised to that. Every site is taken to cover 0.2 nm², to match the calculated one, to ignore its neighbours and to trap each molecule that strikes it while it's empty. Desorption follows from that by detailed balance. “At once” marks a constant over kT/h, about 10¹³ s⁻¹, where this theory fails and no spread is given. A reaction's rate is how fast an unreacted site is converted for good, if that were its only reaction. A product can fall back until its by-product leaves, or until a further step uses it up, which is assumed to take a second. Only the time that a site spends unreacted is counted, so a rate can exceed that step's. The rate includes the wait for a molecule, so it can't exceed the collisions, and methods that all reach that limit may still differ on the barrier. Tunnelling, other conformers and a weakly bound molecule's free gliding are left out, so the spread isn't the whole error. These are single steps on an ideal face, and not rates of growth.", "celsius": [150, 250, 350, 450], "gas_pressure_Pa": 10, "log10_collisions_with_a_site_per_second": [4.2, 4.1, 4.1, 4.1], "the_whole_molecule": {"vibrations": "calculated", "entropy_of_adsorption_J_per_mol_K_at_250_C_and_1_bar": -202, "desorption": {"log10_prefactor_per_second_at_250_C": 18.5, "arrhenius_activation_energy_eV_at_250_C": {"r²SCAN+rVV10": 0.84, "rev-vdW-DF2": 0.76, "optB88-vdW": 1.06, "HSE06-D3(BJ)": 0.94, "ωB97M-V": 0.83}, "log10_rate_constant_per_second": {"r²SCAN+rVV10": [8.5, 10.4, 11.7, 12.6], "rev-vdW-DF2": [9.4, 11.2, 12.3, 13.1], "optB88-vdW": [5.9, 8.3, 9.9, 11.1], "HSE06-D3(BJ)": [7.3, 9.5, 10.9, 11.9], "ωB97M-V": [8.6, 10.5, 11.8, 12.7], "spread": [3.5, 2.9, 2.4, 2.0]}}, "log10_share_of_sites_taken_if_it_did_not_react": {"r²SCAN+rVV10": [-4.3, -6.3, -7.6, -8.5], "rev-vdW-DF2": [-5.2, -7.0, -8.2, -9.1], "optB88-vdW": [-1.7, -4.2, -5.8, -7.0], "HSE06-D3(BJ)": [-3.1, -5.3, -6.8, -7.8], "ωB97M-V": [-4.4, -6.3, -7.7, -8.6], "spread": [3.5, 2.8, 2.4, 2.1]}}, "reactions": [{"equation": "O–H* + Mo(NMe₂)₄ → O–Mo(NMe₂)₃* + HNMe₂", "vibrations": "calculated", "over_its_transition_state_from_the_bound_molecule": {"log10_prefactor_per_second_at_250_C": 12.1, "arrhenius_activation_energy_eV_at_250_C": {"r²SCAN+rVV10": 0.05, "rev-vdW-DF2": 0.07, "optB88-vdW": 0.05, "HSE06-D3(BJ)": 0.09, "ωB97M-V": 0.07}, "log10_rate_constant_per_second": {"r²SCAN+rVV10": [11.5, 11.6, 11.7, 11.7], "rev-vdW-DF2": [11.2, 11.4, 11.5, 11.6], "optB88-vdW": [11.5, 11.6, 11.7, 11.7], "HSE06-D3(BJ)": [11.0, 11.2, 11.3, 11.5], "ωB97M-V": [11.3, 11.4, 11.5, 11.6], "spread": [0.5, 0.4, 0.4, 0.2]}}, "log10_reverse_rate_constant_per_second": {"r²SCAN+rVV10": [6.6, 7.9, 8.8, 9.5], "rev-vdW-DF2": [10.9, 11.4, 11.7, 12.0], "optB88-vdW": [9.8, 10.5, 11.0, 11.3], "HSE06-D3(BJ)": [7.8, 8.8, 9.6, 10.1], "ωB97M-V": [6.2, 7.6, 8.5, 9.2], "spread": [4.7, 3.8, 3.2, 2.8]}, "desorption_of_its_by_product": {"log10_prefactor_per_second_at_250_C": 18.1, "arrhenius_activation_energy_eV_at_250_C": {"r²SCAN+rVV10": 0.7, "ωB97M-V": 0.59}, "log10_rate_constant_per_second": {"r²SCAN+rVV10": [9.8, 11.4, 12.5, "at once"], "rev-vdW-DF2": ["at once", "at once", "at once", "at once"], "optB88-vdW": [12.5, "at once", "at once", "at once"], "HSE06-D3(BJ)": [12.6, "at once", "at once", "at once"], "ωB97M-V": [11.1, 12.4, "at once", "at once"]}}, "log10_chance_that_a_colliding_molecule_reacts_before_it_leaves": {"r²SCAN+rVV10": [0.0, 0.0, -0.3, -0.9], "rev-vdW-DF2": [0.0, -0.2, -0.9, -1.6], "optB88-vdW": [0.0, 0.0, 0.0, -0.1], "HSE06-D3(BJ)": [0.0, 0.0, -0.1, -0.6], "ωB97M-V": [0.0, 0.0, -0.4, -1.1], "spread": [0.0, 0.2, 0.9, 1.5]}, "log10_rate_per_site_per_second": {"r²SCAN+rVV10": [4.2, 4.1, 3.8, 3.1], "rev-vdW-DF2": [4.2, 3.9, 3.2, 2.5], "optB88-vdW": [4.2, 4.1, 4.1, 4.0], "HSE06-D3(BJ)": [4.2, 4.1, 4.0, 3.5], "ωB97M-V": [4.2, 4.1, 3.7, 3.0], "spread": [0.0, 0.2, 0.9, 1.5]}}]}, "run_times": ["placing of the adsorbate's starts, by geometry alone: 8 s on 4 vCPUs (Intel Xeon).", "relaxations with a learned potential, and not DFT, 2 runs (146 atoms): 1 to 68 s each on one shared H100.", "anneals by molecular dynamics, and relaxations with a learned potential, and not DFT, 2 runs (136 to 146 atoms): 30 to 31 s each on one shared H100.", "search for poses with the learned potential PET-MAD-S 1.6.0 and D3 (146 atoms): 2,031 s on 16 vCPUs (Intel Xeon).", "r²SCAN+rVV10 relaxation, with the learned potential PET-MAD choosing the steps, 14 runs (109 to 146 atoms): 42 to 1,036 s each on 16 vCPUs (AMD EPYC, Intel Xeon).", "r²SCAN+rVV10 single point, with a search for lower electronic states, 11 runs (109 to 146 atoms): 48 to 497 s each on 16 vCPUs (AMD EPYC, Intel Xeon).", "r²SCAN+rVV10 relaxation of a molecule in the DFT code, with the learned potential PET-MAD choosing the steps (37 atoms): 172 s on 16 vCPUs (AMD EPYC).", "r²SCAN+rVV10 single point of a molecule in the DFT code, with a search for lower electronic states (37 atoms): 112 s on 16 vCPUs (AMD EPYC).", "search for the step's paths with the learned potential PET-MAD and D3(BJ) (146 atoms): 3,793 s on 32 vCPUs (Intel Xeon).", "first guesses at the step's saddles with the learned potential PET-MAD and D3(BJ) (146 atoms): 397 s on 16 vCPUs (Intel Xeon).", "searches for saddles and their ends with a learned potential, and not DFT, 3 runs (146 atoms): 39 to 322 s each on one shared H100.", "turning groups about their bonds, with no energies: 4 s on 4 vCPUs (AMD EPYC).", "checks of the proposed structures with the learned potential PET-MAD and D3(BJ) (146 atoms): 414 s on 8 vCPUs (AMD EPYC).", "r²SCAN+rVV10 search for saddles and their ends in the DFT code, with the learned potential PET-MAD choosing the steps (146 atoms): 2,243 s on 32 vCPUs (AMD EPYC).", "r²SCAN+rVV10 relaxation of a molecule in the DFT code, with the learned potential PET-MAD choosing the steps (10 atoms): 61 s on 8 vCPUs (Intel Xeon).", "r²SCAN+rVV10 single point of a molecule in the DFT code, with a search for lower electronic states (10 atoms): 55 s on 8 vCPUs (Intel Xeon).", "rev-vdW-DF2 single point, with a search for lower electronic states, 4 runs (109 to 146 atoms): 34 to 252 s each on 16 vCPUs (AMD EPYC, Intel Xeon).", "optB88-vdW single point, with a search for lower electronic states, 4 runs (109 to 146 atoms): 43 to 242 s each on 16 vCPUs (AMD EPYC, Intel Xeon).", "HSE06-D3(BJ) single point, with a search for lower electronic states, 3 runs (136 to 146 atoms): 474 to 1,913 s each on 16 vCPUs (AMD EPYC, Intel Xeon).", "a run of the DFT code that needed more memory, 2 runs (136 to 146 atoms): 1,408 to 6,652 s each on 16 vCPUs (Intel Xeon).", "ωB97M-V single point, with a search for lower electronic states (136 atoms): 1,766 s on 32 vCPUs (Intel Xeon).", "rev-vdW-DF2 single point of a molecule in the DFT code, with a search for lower electronic states (37 atoms): 73 s on 16 vCPUs (AMD EPYC).", "optB88-vdW single point of a molecule in the DFT code, with a search for lower electronic states (37 atoms): 75 s on 16 vCPUs (AMD EPYC).", "HSE06-D3(BJ) single point of a molecule in the DFT code, with a search for lower electronic states (37 atoms): 13 s on one H200.", "ωB97M-V single point of a molecule in the DFT code, with a search for lower electronic states (37 atoms): 26 s on one H200.", "rev-vdW-DF2 single point of a molecule in the DFT code, with a search for lower electronic states (10 atoms): 21 s on 8 vCPUs (Intel Xeon).", "optB88-vdW single point of a molecule in the DFT code, with a search for lower electronic states (10 atoms): 24 s on 8 vCPUs (Intel Xeon).", "HSE06-D3(BJ) single point of a molecule in the DFT code, with a search for lower electronic states (10 atoms): 29 s on 8 vCPUs (Intel Xeon).", "ωB97M-V single point of a molecule in the DFT code, with a search for lower electronic states (10 atoms): 67 s on 8 vCPUs (Intel Xeon).", "HSE06-D3(BJ) single point, with a search for lower electronic states (109 atoms): 16 s on one H200.", "ωB97M-V single point, with a search for lower electronic states (109 atoms): 32 s on one H200.", "rev-vdW-DF2 single points on 4 structures in the DFT code, with a search for lower electronic states (146 atoms): 828 s on 16 vCPUs (AMD EPYC).", "optB88-vdW single points on 4 structures in the DFT code, with a search for lower electronic states (146 atoms): 1,290 s on 16 vCPUs (Intel Xeon).", "HSE06-D3(BJ) single points on 4 structures in the DFT code, with a search for lower electronic states (146 atoms): 4,459 s on 16 vCPUs (Intel Xeon).", "ωB97M-V single points on 4 structures in the DFT code, with a search for lower electronic states (146 atoms): 5,229 s on 32 vCPUs (AMD EPYC).", "r²SCAN+rVV10 force constants by finite differences in the DFT code, 27 runs (37 to 146 atoms): 55 to 2,406 s each on 16 vCPUs (AMD EPYC, Intel Xeon).", "ωB97M-V single point, with a search for lower electronic states, 2 runs (146 atoms): 1,419 to 2,965 s each on 16 vCPUs (AMD EPYC, Intel Xeon).", "r²SCAN+rVV10 force constants by finite differences in the DFT code (10 atoms): 476 s on 8 vCPUs (Intel Xeon)."]}